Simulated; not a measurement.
{"reaction": "TeI2 → TeI + I", "what": "Loss of I from tellurium diiodide as a radical, in the gas", "about": "Each species is calculated as one uncharged molecule in vacuum, in its lowest form found, whatever its form in a real solid, liquid or vapour. Molecules are chosen to fill series, and some have never been made.", "series": ["Loss of I from MI2 as a radical, in the gas", "Loss of X from TeX2 as a radical, in the gas", "Loss of I from TeIZ as a radical, in the gas"], "method": {"program": "The DFT code, in Gaussian basis sets, with all electrons and scalar relativity (X2C).", "structures": "Shapes, conformers and spins were searched with the learned potential OrbMol-v2. The lowest few of each spin were then relaxed in PBE0-D3(BJ), which also gave the harmonic vibrations. That used x2c-TZVPPall on C and H, and the energies' basis on other atoms.", "energies": "Single points on those structures, each with a search for lower electronic states, in x2c-TZVPPall (quadruple zeta from K on) with added diffuse functions, and with no counterpoise correction. Open shells are unrestricted, and so is a singlet where that lowers it. Each species has the spin that is lowest in ωB97M-V, which is the main method. ωB97M(2) is a double hybrid.", "CCSD(T)": "On restricted Hartree–Fock orbitals, in x2c-TZVPPall, plus MP2's change on going to x2c-QZVPPall with added diffuse functions. Hf to Hg instead have cc-pwCVTZ-PP and cc-pwCVQZ-PP, with core potentials. The valence is correlated, with any shells just under it, and the rest is frozen. It isn't extrapolated to a complete basis.", "thermal_terms": "An ideal gas at 1 bar, of rigid rotors with PBE0-D3(BJ)'s unscaled harmonic vibrations. The entropy of modes under about 100 cm⁻¹ is damped by Grimme's formula. Only one conformer counts, so entropies and free energies of floppy molecules are rough. All the methods share these terms, and the spin–orbit shift.", "charges_and_bond_orders": "Intrinsic charges and spin populations come from the DFT code's own form of intrinsic atomic orbitals, and bond orders are Wiberg–Mayer indices in similar orbitals.", "spin_orbit_coupling": "Its shift is that of self-consistent two-component PBE0, in a triple-zeta basis with spin–orbit core potentials on heavy atoms. A light degenerate radical has its first-order lowering instead, and a free F, Cl or Br atom has its hydride's shift plus that lowering (an atom's from the DFT code's built-in PBE atom)."}, "check_against_measurements": "On 36 measured main-group bond enthalpies (nearly all to H, halogens or alkyls, and none of them to Ga or In), ωB97M-V is off by a mean of 10 kJ/mol (3.1%), and passes the marks that were set beforehand. Its changes between like molecules are 18% off, and 40 of the 40 clear ones have the right sign. The other methods' mean errors are PBE0-D3(BJ) 4.7% on 39, r²SCAN-D4 5.4% on 39, ωB97M(2) 3.3%, CCSD(T) 3.3% on 38. Cases that the two ωB97M functionals were probably fitted to don't count for those.", "check_of_the_search": "Of 139 random reactions that were searched again, with 2.5 times the effort and other random starts, 0 of 263 species and 2 of 32 saddles came out over 4 kJ/mol lower. The largest fall in a barrier was 41 kJ/mol (13%). The reaction enthalpies moved by a mean of 0.1 kJ/mol (0.04%). That leaves out 1 whose repeat hadn't ended.", "doubts": ["TeI has a degenerate ground state, whose spin–orbit lowering (about 25 kJ/mol to first order) is treated only roughly, and may be missed in part or wholly. Every method shares that error."], "products_less_reactants": {"enthalpy_at_298_K_kJ_per_mol": {"ωB97M-V": 133.5, "PBE0-D3(BJ)": 153.5, "r²SCAN-D4": 147.0, "ωB97M(2)": 149.2, "CCSD(T)": 145.5}, "agreement": "The 5 values agree on its sign. They span 20 kJ/mol, or 15% of ωB97M-V's.", "its_parts_kJ_per_mol": {"ωB97M-V electronic energy": 188.7, "spin–orbit shift": -55.0, "PBE0-D3(BJ) zero-point energy": -1.5, "heating to 298 K": 1.3}, "PBE0-D3(BJ)_entropy_at_298_K_J_per_mol_K": 113, "ωB97M-V_Gibbs_energy_at_1_bar_kJ_per_mol": {"298 K": 100, "500 K": 76, "700 K": 52}, "D3(BJ)_dispersion's_part_of_PBE0's_value_kJ_per_mol": 8.2}, "the_broken_bond_in_PBE0-D3(BJ)": {"ligand": "I", "distances_Å": {"Te–I": 2.681}, "bond_order": 0.99, "relaxed_force_constant_N_per_m": 165, "ligand's_intrinsic_charge_e": -0.1, "ligand's_Bader_charge_e": -0.18, "electronic_energy_to_part_the_unrelaxed_fragments_kJ_per_mol": 209, "their_relaxation_afterwards_kJ_per_mol": {"the rest": -1, "the ligand": 0}}, "ceilings_on_the_rate": {"method": "A rough ceiling, as no path was searched: the equilibrium constant, times the rate at which the two products would rejoin if every collision of hard spheres 5 Å across did so, and at most kT/h. A barrier to rejoining, a change of spin or the need to line up makes the real rate lower, perhaps by powers of ten. It's the forward rate alone, in the high-pressure limit, so a small molecule at a reactor's pressure can be far slower, and a surface far faster. The rates aren't checked against measurements, and an error of 10 kJ/mol changes one 8-fold at 300 °C. The methods share their entropies, whose error can be tenfold too, and isn't in the spread.", "200 °C": {"log10_of_the_rate_per_s": {"ωB97M-V": 0.9, "PBE0-D3(BJ)": -1.3, "r²SCAN-D4": -0.6, "ωB97M(2)": -0.8, "CCSD(T)": -0.4}, "spread_across_methods_in_powers_of_ten": 2.2, "in_ωB97M-V": {"set_by": "the products' parting", "ΔH_kJ_per_mol": 134, "log10_of_the_prefactor_of_exp(−ΔH/RT)_per_s": 15.6}}, "300 °C": {"log10_of_the_rate_per_s": {"ωB97M-V": 3.5, "PBE0-D3(BJ)": 1.6, "r²SCAN-D4": 2.2, "ωB97M(2)": 2.0, "CCSD(T)": 2.4}, "spread_across_methods_in_powers_of_ten": 1.8, "in_ωB97M-V": {"set_by": "the products' parting", "ΔH_kJ_per_mol": 134, "log10_of_the_prefactor_of_exp(−ΔH/RT)_per_s": 15.6}}, "400 °C": {"log10_of_the_rate_per_s": {"ωB97M-V": 5.3, "PBE0-D3(BJ)": 3.7, "r²SCAN-D4": 4.2, "ωB97M(2)": 4.0, "CCSD(T)": 4.3}, "spread_across_methods_in_powers_of_ten": 1.6, "in_ωB97M-V": {"set_by": "the products' parting", "ΔH_kJ_per_mol": 134, "log10_of_the_prefactor_of_exp(−ΔH/RT)_per_s": 15.6}}}, "species": [{"species": "TeI2", "name": "tellurium diiodide", "formula": "I2Te", "spin": "singlet", "starts_relaxed": {"by the learned potential": 8, "by DFT, until clearly higher": 3}, "in_PBE0-D3(BJ)": {"bonds_to_the_centre": [{"ligand": "I", "count": 2, "distances_Å": {"Te–I": 2.681}, "bond_order": 0.99, "relaxed_force_constant_N_per_m": 165, "ligand's_intrinsic_charge_e": -0.1}], "angles_degrees": {"I–Te–I": [101]}, "centre's_charge_e": {"intrinsic": 0.21, "Bader": 0.36}, "dipole_moment_D": 0.76, "highest_filled_level_eV": -6.37, "orbital_gap_eV": 3.23, "zero_point_energy_kJ_per_mol": 2.9, "entropy_at_298_K_J_per_mol_K": 339, "strongest_harmonic_infrared_bands_[cm⁻¹,km/mol]": [[210, 16]], "atoms_Å": "Te 0.000 0.000 0.000; I 1.402 -2.103 0.894; I -2.457 -0.579 0.902"}}, {"species": "TeI", "name": "tellurium monoiodide", "formula": "ITe", "spin": "doublet", "⟨S²⟩_in_ωB97M-V": 0.754, "starts_relaxed": {"by the learned potential": 8, "by DFT, until clearly higher": 1}, "in_PBE0-D3(BJ)": {"bonds_to_the_centre": [{"ligand": "I", "count": 1, "distances_Å": {"Te–I": 2.644}, "bond_order": 1.2, "relaxed_force_constant_N_per_m": 190, "ligand's_intrinsic_charge_e": -0.04}], "centre's_charge_e": {"intrinsic": 0.04, "Bader": 0.16}, "centre's_intrinsic_spin_population": 0.89, "dipole_moment_D": 0.36, "highest_filled_level_eV": -6.23, "orbital_gap_eV": 1.95, "zero_point_energy_kJ_per_mol": 1.3, "entropy_at_298_K_J_per_mol_K": 272, "strongest_harmonic_infrared_bands_[cm⁻¹,km/mol]": [[225, 5]], "atoms_Å": "Te 0.000 0.000 0.000; I -0.051 -2.419 1.068"}}, {"species": "I", "name": "iodine atom", "formula": "I", "smiles": "[I]", "spin": "doublet", "⟨S²⟩_in_ωB97M-V": 0.753}], "run_times": ["search over shapes, conformers and spins, with the learned potential OrbMol-v2, 2 runs (2 to 3 atoms): 9 to 17 s each on 4 vCPUs (AMD EPYC).", "PBE0-D3(BJ) relaxations and vibrations, in the DFT code, 3 runs (1 to 3 atoms): 6 to 307 s each on 4 vCPUs (AMD EPYC).", "single points in four functionals, with PBE0's charges and bond orders, in the DFT code, 3 runs (1 to 3 atoms): 7 to 128 s each on 4 vCPUs (AMD EPYC).", "PBE0 single points without and with spin–orbit coupling, in the DFT code, 3 runs (1 to 3 atoms): 4 to 17 s each on 4 vCPUs (AMD EPYC).", "CCSD(T) in a triple-zeta basis, and MP2 in a quadruple-zeta one, in the DFT code, 2 runs (2 to 3 atoms): 21 to 27 s each on 8 vCPUs (AMD EPYC).", "CCSD(T) in a triple-zeta basis, and MP2 in a quadruple-zeta one, in the DFT code (1 atoms): 5 s on 4 vCPUs (AMD EPYC).", "PBE0-D3(BJ) single points of the two unrelaxed fragments, in the DFT code (2 atoms): 13 s on 4 vCPUs (AMD EPYC)."]}